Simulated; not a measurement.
{"formula": "TiCrNi6", "space_group": "P-6m2", "property": "altermagnetism and spin splitting", "method": {"name": "r²SCAN", "program": "dft", "known_error": "Its classing of a given order agreed with a second analysis for all 137 antiferromagnets in our tests, so it is as sure as the calculated order and structure."}, "notes": ["In the calculated order, spins are opposed in all of the Cr–Cr pairs at 4.09 Å and in none at 5.02 Å. The real crystal's pattern can be another.", "The remaining notes are on the crystal's structure and ground state.", "r²SCAN puts the magnetic metals Cr, Fe and Co too low in energy beside many of their compounds, so one that has been made can seem unstable, most of all where that element is among its competing phases.", "r²SCAN can give a metal moments that are too large, or that the real one lacks, and can choose the wrong order."], "values": {"is_altermagnet": false, "largest_spin_moment_within_a_sphere_μB": 2.52}, "structure": {"cell": {"a": 5.024, "c": 4.091}, "sites": [["Ti", "1a", 0, 0, 0], ["Cr", "1d", "1/3", "2/3", 0.5], ["Ni", "3j", 0.5008, 0.4992, 0], ["Ni", "3k", 0.8287, 0.1713, 0.5]], "relaxed_in": "r²SCAN", "starting_structure": "a calculated one, made by putting other elements into a structure from the Materials Project or the Crystallography Open Database and relaxing it with the learned potential PET-OMat"}, "ground_state": {"method": "r²SCAN", "program": "dft", "energy_above_hull_meV_per_atom": 34, "magnetic_order": "antiferromagnetic"}, "notes_on_the_results": {"notes": ["It isn't an altermagnet, since a translation takes one spin's atoms to the other's, which makes the two spins' bands the same at every k-point. None of the orders that were searched is one."]}}